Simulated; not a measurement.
{"formula": "Na3WO4Cl", "space_group": "P4/nmm", "property": "relaxed structure and ground state", "method": {"name": "PBE+U (U = 6.2 eV on W)", "program": "dft", "in_general": "The crystal is relaxed with density functional theory in a plane-wave PAW code, using PBE+U, with spin. That is PBE, a GGA functional, with Dudarev's U of 2.4 eV on V, 2.8 eV on Cr, 3.9 eV on Mn, 3.5 eV on Fe, 3.32 eV on Co, 6.2 eV on Ni, 4.38 eV on Mo and 6.2 eV on W. DFT starts from a learned potential's guess (PET-MAD or PET-OMat) where that lies near the starting structure, and from the starting structure too where the guess goes far. A few collinear magnetic orders are tried wherever a moment survives, and the relaxation keeps the starting symmetry unless such an order, or an order of the orbitals, lowers it. All this is at 0 K, for perfectly ordered crystals, without zero-point energy, spin–orbit coupling or long-range dispersion forces. Each U acts on the metal's d orbitals, made orthogonal to its neighbours' orbitals. The values are those that Wang et al. use (2021, Sci. Rep. 11, 15496), but we refitted V's, Cr's and Fe's to measured enthalpies, since theirs act on other orbitals and are too strong on these. With a U the d electrons can settle in several states. So where a magnetic ion's electrons have a choice of orbitals, or a magnet has little or no gap, the DFT code searches for the lowest state within the cell. Where its orbitals have less symmetry than the crystal, the atoms are free to follow.", "caveats": ["The reference energies of O₂, F₂, Cl₂ and each metal with a U, and most values of U, were fitted to measured formation enthalpies, which may have included this crystal's."]}, "structure": {"origin_choice": 2, "cell": {"a": 7.604, "c": 5.411}, "sites": [["Na", "2c", 0.25, 0.25, 0.3591], ["Na", "4d", 0, 0, 0], ["W", "2b", 0.75, 0.25, 0.5], ["O", "8i", 0.25, 0.5607, 0.3008], ["Cl", "2c", 0.25, 0.25, 0.8442]], "relaxed_in": "PBE+U (U = 6.2 eV on W)", "starting_structure": "a measured one from the Crystallography Open Database", "before_relaxation": {"space_group": "P4/nmm", "origin_choice": 2, "cell": {"a": 7.518, "c": 5.36}, "sites": [["Na", "2c", 0.25, 0.25, 0.3603], ["Na", "4d", 0, 0, 0], ["W", "2b", 0.75, 0.25, 0.5], ["O", "8i", 0.25, 0.5611, 0.3019], ["Cl", "2c", 0.25, 0.25, 0.8435]]}}, "values": {"volume_Å3_per_atom": 17.38, "density_g_per_cm3": 3.74, "formation_energy_eV_per_atom": -2.204, "band_gap_eV": 4.55, "least_direct_gap_eV": 4.57, "magnetic_order": "none"}, "measured": ["Measured at an unlisted temperature: a = 7.518 Å and c = 5.360 Å (Han et al., Journal of Solid State Chemistry, 2016; COD 1561544). The relaxed volume is 3.3% larger. In the measured cell, the relaxed fractional coordinates put every atom within 0.01 Å of its measured place."], "notes_on_the_results": {"notes": ["Relaxed Na₃WO₄Cl: space group P4/nmm, 18 atoms in the primitive cell, 17.38 Å³ per atom, 3.74 g/cm³", "Neighbours: Na1 has 4 O at 2.38 Å and 2 Cl at 2.62 and 2.79 Å [NaO₄Cl₂ octahedron, angles 82 to 98°]. Na2 has 4 O at 2.54 Å and 2 Cl at 2.82 Å [NaO₄Cl₂ octahedron, angles 79 to 101°]. W has 4 O at 1.80 Å [WO₄ tetrahedron]. O has 1 W at 1.80 Å and 3 Na (1 at 2.38 and 2 at 2.54 Å). Cl has 6 Na (1 at 2.62, 1 at 2.79 and 4 at 2.82 Å). The shortest Na–Na distance is 3.32 Å and Na–W 3.81 Å.", "Formation energy: −2.204 eV per atom, from bcc Na (space group Im-3m), W's fitted energy, O₂'s fitted energy and Cl₂'s fitted energy.", "Magnetism: no moments survive from a start with parallel spins.", "Occupations of the d shells' natural orbitals, out of 1 for each spin, with U = 6.2 eV on W: W, 0.38 × 2, 0.37 × 2, 0.36 in both spins.", "Band gap (PBE+U): 4.55 eV, indirect, from A to Γ. The least direct gap is 4.57 eV, at Γ."]}, "run_times": {"this_calculation": ["PBE+U single point, 2 runs (18 atoms): 13 s (45 k-points, spin-polarised) and 19 s (175 k-points) on 4 vCPUs (Intel Xeon).", "PBE+U relaxation (18 atoms, 45 k-points, 7 steps): 21 s on 4 vCPUs (Intel Xeon).", "PBE+U single point with band energies, 2 runs (18 atoms, 175 k-points): 20 s (bands at 23 k-points) and 26 s (bands at 39 k-points) on 4 vCPUs (Intel Xeon).", "Together these used 6.6 vCPU-minutes."]}}